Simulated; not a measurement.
{"formula": "W3(PO4)2(P2O7)3", "space_group": "P-3c1", "property": "orbital make-up of the electronic states", "method": {"name": "r²SCAN+rVV10, with Löwdin's projections of the states", "program": "our DFT code", "known_error": "In our tests on 61 crystals, our DFT code and VASP agreed within 0.05 eV on a centre and 1 point on a share nine times in ten, but another choice of orbitals often changes a share by 10 to 60% of itself, and typically moves a centre by 0.1 eV, or by 0.3 for an early metal's d and 0.7 for a metal's p."}, "notes": ["Our DFT code projects the states on free atoms' orbitals, made orthogonal by Löwdin's method, and our own script averages over energy, so counts and shares are approximate.", "A shell's centre is the mean energy of the middle 80% of its filled states, over all its element's atoms, and its marks are the means around their 10% and 90% points. Its count includes its share of the bonds, so a formally empty shell has one too.", "What a shell has below the lowest energy that is counted, as in the 2s bands of N, O and F, is left out, so its count can be short.", "Energies are from the valence-band top, and states are counted down to −12 eV. A shell may have gaps between its marks, so its centre is a mean and needn't be a level. Weight in a distant band can pull a mark far out, and the centre too.", "The shares of the highest filled and the lowest empty state are means over any states that are degenerate with them. Those within 0.3 eV can differ, since a flatter band nearby can outweigh that state.", "The rest of the states lies in shells that aren't named, such as most elements' outer s, or in no orbital, as between the atoms. Most metals' empty p shells aren't projected on, so their neighbours' counts and shares take in part of that weight.", "These states are calculated without spin–orbit coupling, which would split W 5d.", "The remaining notes are on the crystal's structure and ground state.", "The gap in r²SCAN+rVV10 is typically 20 to 30% too narrow, by our tests.", "With spin–orbit coupling a gap in r²SCAN+rVV10 is usually too narrow, so it needn't be nearer the real one than the gap without."], "caution": "The crystal's structure or ground state is in some doubt; see the notes after the results.", "values": {"filled_shells": {"W 5d": {"electrons_per_atom": 3.1, "centre_eV": -6.1, "lower_mark_eV": -9.6, "upper_mark_eV": -2.8}, "P 3p": {"electrons_per_atom": 1.1, "centre_eV": -5.61, "lower_mark_eV": -9.5, "upper_mark_eV": -0.9}, "O 2p": {"electrons_per_atom": 4.9, "centre_eV": -3.57, "lower_mark_eV": -8.1, "upper_mark_eV": -0.6}}, "shares_within_0.3_eV_of_the_valence_band_top_percent": {"O 2p": 93, "P 3p": 4, "W 5d": 1, "the rest": 3}, "shares_within_0.3_eV_of_the_conduction_band_bottom_percent": {"W 5d": 65, "O 2p": 26, "P 3p": 4, "the rest": 6}, "shares_of_the_highest_filled_state_percent": {"O 2p": 94, "P 3p": 3, "the rest": 3}, "shares_of_the_lowest_empty_state_percent": {"W 5d": 65, "O 2p": 23, "P 3p": 7, "the rest": 5}}, "structure": {"cell": {"a": 9.771, "c": 12.986}, "sites": [["W", "6f", 0.4273, 0, 0.25], ["P", "4d", "1/3", "2/3", 0.1145], ["P", "12g", 0.0771, 0.3108, 0.8526], ["O", "4d", "1/3", "2/3", 0.0027], ["O", "6f", 0.7895, 0, 0.25], ["O", "12g", 0.0092, 0.2464, 0.5544], ["O", "12g", 0.0926, 0.4757, 0.8285], ["O", "12g", 0.0926, 0.3435, 0.3388], ["O", "12g", 0.1856, 0.5218, 0.1664]], "relaxed_in": "r²SCAN+rVV10", "starting_structure": "a calculated one from the Materials Project"}, "ground_state": {"method": "r²SCAN+rVV10", "program": "our DFT code", "energy_above_hull_meV_per_atom": 108, "magnetic_order": "none"}, "notes_on_the_results": {"notes": ["The remaining notes are on the crystal's structure and ground state.", "The ground state's band edges weren't searched for again with spin–orbit coupling, so its gap with that may be too wide."]}, "run_times": {"this_property": ["Our DFT code, r²SCAN+rVV10 single point with density of states (80 atoms, 3×3×3 k-mesh, 245-point k-mesh for the density of states): 6.4 min on 16 vCPUs (Intel Xeon)."]}}